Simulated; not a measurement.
{"series": "Permittivity and gap: perovskite KMO₃, as a (111) film at +2% biaxial strain", "what_changes": "M", "about": "These values are gathered from the members' own records, and the series may have further members that aren't given here. A pair of members is compared in the methods that have both. The methods disagree on it if two put it in opposite orders, each by more than any stated margin, and it's otherwise too close to tell if one is within that margin. Signs are counted likewise. A percentage is null where the mean size is within the margin. Agreement between methods doesn't show that they're right.", "quantities": [{"quantity": "1000 over the static permittivity normal to the film", "methods_and_checks": [{"for": ["Nb"], "about": "DFT in VASP at 0 K, in small ordered cells, from structures that the learned potential PET-MAD proposed. Each functional has its own relaxations. A ferroelectric cell's permittivity is that of one frozen domain. So a dopant or strain that makes it more polar can lower it here, and yet raise it at room temperature, by bringing the Curie point nearer. No such permittivity has a check against measurements. Of the checks against measurements that bear on such cells, r²SCAN+rVV10 passed 2 and missed 3, as the members' records say."}, {"for": ["Ta"], "about": "DFT in VASP at 0 K, in small ordered cells, from structures that the learned potential PET-MAD proposed. Each functional has its own relaxations. A ferroelectric cell's permittivity is that of one frozen domain. So a dopant or strain that makes it more polar can lower it here, and yet raise it at room temperature, by bringing the Curie point nearer. No such permittivity has a check against measurements. Of the checks against measurements that bear on such cells, r²SCAN+rVV10 passed 2 and missed 3, as the members' records say. "}]}, {"quantity": "1000 over the mean static permittivity", "methods_and_checks": [{"for": ["Nb"], "about": "DFT in VASP at 0 K, in small ordered cells, from structures that the learned potential PET-MAD proposed. Each functional has its own relaxations. A ferroelectric cell's permittivity is that of one frozen domain. So a dopant or strain that makes it more polar can lower it here, and yet raise it at room temperature, by bringing the Curie point nearer. No such permittivity has a check against measurements. Of the checks against measurements that bear on such cells, r²SCAN+rVV10 passed 2 and missed 3, as the members' records say."}, {"for": ["Ta"], "about": "DFT in VASP at 0 K, in small ordered cells, from structures that the learned potential PET-MAD proposed. Each functional has its own relaxations. A ferroelectric cell's permittivity is that of one frozen domain. So a dopant or strain that makes it more polar can lower it here, and yet raise it at room temperature, by bringing the Curie point nearer. No such permittivity has a check against measurements. Of the checks against measurements that bear on such cells, r²SCAN+rVV10 passed 2 and missed 3, as the members' records say. "}]}, {"quantity": "the permittivity between fields of ±1 MV/cm normal to the film", "methods_and_checks": ["DFT in VASP at 0 K, in small ordered cells, from structures that the learned potential PET-MAD proposed. Each functional has its own relaxations. Of the checks against measurements that bear on such cells, r²SCAN+rVV10 passed none and missed 1, as the members' records say."]}, {"quantity": "the gap, in eV", "methods_and_checks": ["DFT in VASP at 0 K, in small ordered cells, from structures that the learned potential PET-MAD proposed. Each functional has its own relaxations, but for the hybrids and any G₀W₀, which are on the r²SCAN+rVV10 structures. Of the checks against measurements that bear on such cells, HSE06 passed 1 and missed none, as the members' records say."], "agreement": {"margin": 0.02, "all methods": {"on_each_pair's_order": {"agree": 1, "disagree": 0}}, "PBEsol against r²SCAN+rVV10": {"on_each_pair's_order": {"agree": 1, "disagree": 0}, "mean_difference": -0.455, "mean_absolute_difference_as_percent_of_the_mean_size": 16.9}, "HSE06 against r²SCAN+rVV10": {"on_each_pair's_order": {"agree": 1, "disagree": 0}, "mean_difference": 0.965, "mean_absolute_difference_as_percent_of_the_mean_size": 35.9}, "dielectric-dependent hybrid against r²SCAN+rVV10": {"on_each_pair's_order": {"agree": 1, "disagree": 0}, "mean_difference": 1.19, "mean_absolute_difference_as_percent_of_the_mean_size": 44.3}}}]}